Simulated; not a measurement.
{"formula": "Al4Sb3As", "space_group": "P-43m", "property": "point defect", "of": {"defect": "O on As's site"}, "method": {"name": "DD-RSH-CAM supercell at one k-point, with the atoms relaxed from where r²SCAN+rVV10 left them after a search in PBEsol, and corrected for its size, with r²SCAN+rVV10's changes of energy in a larger supercell of 96 atoms", "program": "Our DFT code for the hybrid's energies, with VASP 6.6.1 for the search and the defect's orbitals, our DFT code for the band gap and the permittivities, and pydefect 0.10.1 for the correction", "known_error": "Seventeen donors' levels were 0.19 eV from measured ones on average, but the six deeper than 0.1 eV were 0.4 off and the worst 1.7; those tests had no larger supercell and no relaxation in the hybrid. Those checks against measurement, and any on this hybrid's levels in the notes, took its energies from VASP, and weren't repeated with our DFT code's, which are used here."}, "notes": ["Charges from +1 to −1 were calculated, in a supercell of 48 atoms whose images lie 10.5 Å apart. There, at one mean-value k-point, away from Γ, VASP relaxed nine defect structures with PBEsol, and then, with r²SCAN+rVV10, the best at each charge that the defect held. A relaxation stops, often at its first step in the second functional, once it is predicted to gain under 4 meV more in the first or 8 meV in the second, and that gain is counted. One that runs out of steps may have up to 50 meV left. The size correction (after Kumagai and Oba) uses a static permittivity of 11.3.", "Only the nearest neighbours are listed, so longer bonds may be left out.", "The remaining notes are on the crystal's structure and ground state.", "Without spin–orbit coupling, a narrow gap in r²SCAN+rVV10 of a compound of Sb, Te, Hg or Tl can be too wide as well as too narrow.", "With spin–orbit coupling a gap in r²SCAN+rVV10 is usually too narrow, so it needn't be nearer the real one than the gap without."], "structure": {"cell": {"a": 6.035}, "sites": [["Al", "4e", 0.2402, 0.2402, 0.2402], ["Sb", "3c", 0, 0.5, 0.5], ["As", "1a", 0, 0, 0]], "relaxed_in": "r²SCAN+rVV10", "starting_structure": "an ordered model of a disordered alloy, made by putting other elements into a structure from the Materials Project or the Crystallography Open Database and relaxing it with the learned potential PET-OMat"}, "values": {"host_band_gap_eV": 1.48, "stable_charges": [1, -1], "transition_levels": [{"charges": "+1/-1", "above_valence_band_eV": 0.81, "below_conduction_band_eV": 0.66}]}, "ground_state": {"method": "r²SCAN+rVV10", "program": "our DFT code", "energy_above_hull_meV_per_atom": 25, "magnetic_order": "none"}, "notes_on_the_results": {"notes": ["VASP then relaxed the perfect cell and three of the defect's structures in DD-RSH-CAM, on the same lattice but without dispersion forces. The perfect cell's atoms hardly moved. The valence-band top is the perfect cell's highest level, moved by r²SCAN's step from its k-point to the true top, and the gap of 1.5 eV is DD-RSH-CAM's by our DFT code. These values leave out spin–orbit coupling, which narrows the ground state's gap by 0.18 eV. DD-RSH-CAM's share of exact exchange falls from 100% at short range to 10% at long range, which is the inverse of the crystal's electronic permittivity, and is half way between at 0.4 Å. Our DFT code then relaxed each of VASP's DD-RSH-CAM supercells further, with its own PAW files, starting from VASP's spins, and sought no other spin. The hybrid's structures, energies and forces, the potentials for its size corrections and the perfect cell's moves, gain and levels are all our DFT code's. VASP's runs give only the shapes and heights of the defect's orbitals, which decide whether a state counts, and the atoms' shares of the spin.", "With r²SCAN+rVV10, VASP also relaxed the states that are stable or nearly so in a larger supercell, of 96 atoms whose images lie 14.8 Å apart, and corrected them likewise. That changed their energies by −0.03 eV at +1, −0.04 eV at 0 and −0.08 eV at −1. DD-RSH-CAM wasn't run in that cell, and its energies at those charges are given the same changes.", "As the Fermi level rises through the gap, the defect's charge goes from +1 to −1. (+1/−1) lies 0.81 eV above the valence-band top and 0.66 eV below the conduction-band bottom. It takes more than one electron at once (negative U), and there the charge 0 lies 0.10 eV higher.", "Counting from the valence-band top, the study from r²SCAN+rVV10's energies, in HSE06's gap of 1.4 eV, has (+1/−1) at 0.74 eV. That puts (+1/−1) 0.68 eV below HSE06's conduction-band bottom.", "At a charge of +1, it has 3 Al at 1.91 Å, where As had 4 Al at 2.51 Å, and lies 0.7 Å off the site, and one Al atom has moved 0.9 Å away from the defect's site. At a charge of −1, it has 3 Al at 1.83 to 1.96 Å, where As had 4 Al at 2.51 Å, and lies 0.9 Å off the site, and one Al atom has moved 1.1 Å towards the defect's site.", "The following capture's numbers are only for information, and aren't settled, since one of its two states isn't counted as stable. At a charge of 0 the defect can capture an electron from the conduction-band bottom, which frees 0.77 eV. The atoms then move, and give 0.60 eV to phonons, so the emission peaks at 0.17 eV. By the forces that set off that motion, the phonons' mean energy is 15 meV, and so the Huang–Rhys factor is 40. That makes the band 0.22 eV wide at half its height in the cold, and 0.42 eV at 300 K. The two states' parabolas cross 0.01 eV up, which is the classical barrier to capture without light. Any error in DD-RSH-CAM's gap passes into these energies. This capture is at the level (0/−1), 0.71 eV above the valence-band top and 0.77 eV below the conduction-band bottom. That isn't among the levels above, since the state at a charge of 0 misses being stable by 0.10 eV where it comes nearest. In that state, with one unpaired electron and 38% of the atoms' spin on one Al, it has 3 Al at 1.89 Å, where As had 4 Al at 2.51 Å, and lies 0.7 Å off the site."]}, "run_times": {"this_property": ["Our DFT code, r²SCAN DFPT permittivity and Born charges with their ground state (8 atoms, 5×5×5 k-mesh, 5×5×5 k-mesh for the density and further k-points of its own for the field's response): 13 s on 16 vCPUs (AMD EPYC).", "Our DFT code, RPA@r²SCAN dielectric matrix at one q-point with its ground state (8 atoms, 4 k-points, 917 empty bands, 150 eV screening cutoff): 12 s on 16 vCPUs (AMD EPYC).", "Our DFT code, DD-RSH-CAM single point (8 atoms, 5×5×5 k-mesh): 19 s on 16 vCPUs (AMD EPYC).", "Our DFT code, DD-RSH-CAM's screened stand-in single point with band energies (8 atoms, 5×5×5 k-mesh, bands at 1 k-point): 40 s on 16 vCPUs (AMD EPYC).", "Our DFT code, r²SCAN single point, 2 runs (8 atoms): 6 s (54 k-points) and 7 s (256 k-points) on 4 vCPUs (AMD EPYC).", "Our DFT code, r²SCAN single point with band energies, 3 runs (8 atoms): from 5 s (54 k-points, bands at 4 k-points) to 6 s (5×5×5 k-mesh, bands at 4 k-points) on 4 vCPUs (AMD EPYC), summing to 17 s.", "Our DFT code, HSE06 single point with band energies (8 atoms, 5×5×5 k-mesh, bands at 1 k-point): 32 s on 16 vCPUs (AMD EPYC).", "Our DFT code, r²SCAN DFPT Γ-point phonons, permittivity and Born charges with their ground state (8 atoms, 5×5×5 k-mesh, 5×5×5 k-mesh for the density and further k-points of its own for the field's response): 25 s on 16 vCPUs (AMD EPYC).", "pydefect, finite-size charge corrections, 16 runs: 2 to 4 s each on 4 vCPUs, summing to 38 s.", "Our DFT code, DD-RSH-CAM single point of a supercell, 2 runs (48 atoms, 1 k-point): 3.7 to 8.5 min each on 4 vCPUs (Intel Xeon).", "Our DFT code, DD-RSH-CAM further relaxation of a supercell's atoms, 4 runs (48 atoms, 1 k-point): from 11 min (3 steps) to 29 min (spin-polarised, 4 steps) on 4 vCPUs (Intel Xeon), summing to 69 min.", "Its runs, timed or not, include those on the perfect crystal, and the semilocal search for the defect's structures."]}}